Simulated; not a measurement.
{"formula": "Li4UO5", "space_group": "I4/m", "property": "point defect", "of": {"defect": "Cl on O's site", "site": ["O", "8h", 0.0868, 0.7112, 0]}, "method": {"name": "r²SCAN supercell at one k-point, searched from several starting structures in PBEsol, corrected for its size, and set against HSE06's band edges", "program": "VASP 6.6.1, with our DFT code for the band edges and the permittivity, and pydefect 0.10.1 for the correction"}, "notes": ["Charges from +1 to −1 were calculated, in a supercell of 80 atoms whose images lie 9.5 Å apart. There, at one mean-value k-point, away from Γ, VASP relaxed eleven defect structures with PBEsol, and then, with r²SCAN, the best at each charge that the defect held. A relaxation stops, often at its first step in the second functional, once it is predicted to gain under 4 meV more in the first or 8 meV in the second, and that gain is counted. One that runs out of steps may have up to 50 meV left. The size correction (after Kumagai and Oba) uses a static permittivity of 13 to 22 by axis. Of two sites it is on the one that is lowest at a charge of +1, by 1.12 eV in PBEsol. Its other charges were started only there, and on another site its levels may differ.", "The remaining notes are on the crystal's structure and ground state.", "Where empty 5f levels set the gap, that in r²SCAN can be far narrower than a hybrid functional's, and we haven't tested it against measurement.", "With spin–orbit coupling a gap in r²SCAN is usually too narrow, so it needn't be nearer the real one than the gap without."], "caution": "Some of these results are doubtful; see the notes after them.", "values": {"host_band_gap_eV": 4.03, "stable_charges": [1, 0], "transition_levels": [{"charges": "+1/0", "above_valence_band_eV": 2.6, "below_conduction_band_eV": 1.44}], "formation_energy_with_fermi_level_at_valence_band_top_eV": {"+1": -0.82, "0": 1.77}, "formation_energy_with_fermi_level_in_mid_gap_eV": 1.19, "growth_for_these_energies": {"favours_the_defect": "most", "chemical_potentials_from_elements_at_0_K_eV": {"Cl": -2.16, "O": -2.62}, "in_equilibrium_with": ["solid LiCl from the Materials Project", "solid Li₃UO₄ from the Materials Project"]}, "unpaired_electrons": {"+1": 0, "0": 1}, "capture_of_a_carrier": {"charge_before": 0, "captures": "hole", "zero_phonon_line_eV": 2.6, "relaxation_energy_eV": 0.78, "mean_phonon_energy_meV": 86, "huang_rhys_factor": 9.2, "classical_barrier_to_nonradiative_capture_eV": 1.05, "emission_peak_if_radiative_eV": 1.81, "emission_width_at_300_K_eV": 0.63}}, "structure": {"cell": {"a": 6.689, "c": 4.44}, "sites": [["Li", "8h", 0.1854, 0.4191, 0], ["U", "2a", 0, 0, 0], ["O", "2b", 0, 0, 0.5], ["O", "8h", 0.0868, 0.7112, 0]], "relaxed_in": "r²SCAN", "starting_structure": "a calculated one from the Materials Project"}, "ground_state": {"method": "r²SCAN", "program": "our DFT code", "energy_above_hull_meV_per_atom": 0, "magnetic_order": "none"}, "notes_on_the_results": {"notes": ["Aligned by the mean electrostatic potential, HSE06's valence-band top lies 0.79 eV below r²SCAN's, and its conduction-band bottom 0.89 eV above r²SCAN's, whose gap is 2.36 eV with the supercell's settings. These values leave out spin–orbit coupling, which narrows the ground state's gap by 0.42 eV. Unless it is said below, a deep level stays put while those edges move, so its depth changes by that edge's shift.", "At a charge of +1, it has 5 Li at 2.20 to 2.43 Å and 1 U at 2.55 Å, where O had 5 Li at 2.02 to 2.33 Å and 1 U at 2.02 Å, and lies 0.3 Å off the site. At a charge of 0, with one unpaired electron and 87% of the atoms' spin on one U, it has 5 Li at 2.18 to 2.43 Å and 1 U at 2.58 Å, where O had 5 Li at 2.02 to 2.33 Å and 1 U at 2.02 Å, and lies 0.4 Å off the site.", "At a charge of 0 the defect can capture a hole from the valence-band top, which frees 2.60 eV. The atoms then move, by 0.8 amu^½ Å in mass-weighted distance, and give 0.78 eV to phonons, so the emission peaks at 1.81 eV. Of that relaxation, 0.36 eV is the correction for the cell's size, mostly for the ions' polarisation beyond it. The motion and its forces are only those within the cell. By the forces that set off that motion, the phonons' mean energy is 86 meV, and so the Huang–Rhys factor is 9.2. That makes the band 0.61 eV wide at half its height in the cold, and 0.63 eV at 300 K. The two states' parabolas cross 1.0 eV up, which is the classical barrier to capture without light. Any error in HSE06's gap passes into these energies. Stiff modes rule the phonons' mean energy, so the Huang–Rhys factor is a lower bound. The hole is taken from its band's edge, though by this method it first traps itself in this crystal, by 0.39 eV, which would lower the zero-phonon line by as much. In our tests in GaN, this method's emission peaks were 0.15 to 0.9 eV too low.", "Much of the conduction-band bottom lies on U, whose 5f levels r²SCAN misplaces, so the defect's levels are less sure than usual. At a charge of −1 the extra electrons spread widely from each of the search's usual starting structures that settled in PBEsol, whose conduction band lies too low. A DX centre isn't ruled out.", "With the Fermi level at the valence-band top, the formation energy is 7.20 eV at a charge of −1. By these runs that charge is never stable, and in a larger cell the defect may not keep it.", "Cl₂ and O₂ are taken as no richer than at 1000 K and 1 bar, and all else is at 0 K. With the Fermi level less than 0.82 eV above the valence-band top its energy is below zero, so it would form until it had pushed the Fermi level back.", "Only the nearest neighbours are listed, so longer bonds may be left out. HSE06 often makes so wide a gap too narrow, by a few tenths of an eV or, in the widest, by over 2 eV, so levels may lie further from one edge or both than is given, and one just inside the true gap may be missed. The edges' error also passes into the formation energies of charged states, and of those with a shallow or localised carrier.", "The remaining notes are on the crystal's structure and ground state.", "Learned potentials relaxed some other structures of this formula and put them higher, and DFT didn't calculate them, so one may still be lower."], "on_the_method": {"known_error": "Twenty donors' levels were 0.15 eV from measured ones on average, but the seven deeper than 0.1 eV were 0.4 off and the worst 1.4; formation energies were 0.5 eV off for Schottky and Frenkel pairs, nearly all in halides, and a like calculation of neutral oxygen vacancies was 0.8 eV off."}}, "run_times": {"this_property": ["Our DFT code, r²SCAN single point (10 atoms, 96 k-points): 4 s on 4 vCPUs (AMD EPYC).", "Our DFT code, HSE06 single point with band energies (10 atoms, 5×5×5 k-mesh, bands at 5 k-points): 42 s on 16 vCPUs (AMD EPYC).", "Our DFT code, r²SCAN single point with band energies (10 atoms, 7×7×7 k-mesh, bands at 4 k-points): 9 s on 4 vCPUs (AMD EPYC).", "Our DFT code, r²SCAN DFPT Γ-point phonons, permittivity and Born charges with their ground state (10 atoms, 160 k-points, 640-point k-mesh for the field's response in a reduced basis, 1,024-point k-mesh for the sum of the electric susceptibility): 1.9 min on 16 vCPUs (AMD EPYC).", "pydefect, finite-size charge corrections, 13 runs: 2 to 3 s each on 4 vCPUs (Intel Xeon), summing to 29 s.", "Its runs, timed or not, include those on the perfect crystal, and any on an element, but not those behind its hull of competing phases."]}}